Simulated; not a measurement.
{"fragment": "CHCHCHC(CH)CHC", "formula": "C7H5", "covered_by": "CO*, 4 in the cell, or 4.0 a nm²", "face": "Rh(111)", "about": "Part of a network of reactions for the thermal atomic layer deposition of Rh on itself. The slab was cut from the crystal at rev-vdW-DF2's lattice (a = 3.811 Å), and is 6.6 Å thick, with its lowest 50% of atoms held. In rev-vdW-DF2's tests of this slab with Cl, CO and an adatom, a finer k-mesh than the energies' moved an energy of adsorption by up to 0.01 eV (0.6%), a wider cell (where the site was the same) by 0.04 eV (2.1%), and more held layers by 0.06 eV (3.0%), where the percentages are of those energies' mean size. The clean slab has no moment in rev-vdW-DF2, but r²SCAN+rVV10 has a magnetic state that is 3 meV an atom lower, which isn't used.", "method": "Plane-wave PAW DFT in our DFT code. rev-vdW-DF2 made the structures and vibrations, from starts that learned potentials proposed, and r²SCAN+rVV10, optB88-vdW and RPBE are single points on those structures. optB88-vdW is close kin to rev-vdW-DF2, so their agreement shows little. RPBE has no dispersion, so it binds large fragments too weakly, to the slab and to each other. A star marks what is adsorbed. Energies are electronic, with no zero-point energy unless they say so. PET-MAD ran with D3 dispersion. The slab is Rh64, with its lowest 32 atoms held, in a cell of 1.01 nm² by 22.5 Å, with a dipole correction. Its k-mesh is 2×2 shifted for structures and 3×3 shifted for energies, which are extrapolated from a Gaussian smearing of 0.2 eV. Each energy had a search for lower electronic states. rev-vdW-DF2's also tested for a magnet, and the other methods have spin only where it found one. In a bond or a structure the slab's atoms are marked (s) and the layer's (l), and z is from the slab's highest atom under the layer alone. Atoms count as bonded within 1.22 times the sum of their covalent radii plus 0.1 Å, and hollows of different stacking aren't told apart. Wavenumbers are with the slab held still, so by the reduced mass the stretch of a bond to one of its atoms is too low, by up to about half where that atom is much the lighter. The layer is held still too, so the stretch of a heavy atom's bond to one of its light atoms can be several times too low. The layer's copies are spectators, and whatever the equation names is added to them. Every structure has that same count, which stay whole on the slab but are arranged anew, and its energy is taken against the layer alone, as its own search arranged it, which needn't be the lowest way. What is added can squeeze the spectators into the rest of a small cell, which can cost more than on a wide face at this coverage. Only a metal atom that is added, bare or in a complex, may bond to spectators, and not if one of its ligands is their like. Any other bond to one counts as another species, and so as another step. Whether such a layer would form, or last at a process's temperature, isn't tested here.", "the_layer_alone_in_rev-vdW-DF2": {"copies_by_their_bonds": {"C to 3 Rh": 4}}, "known_errors": ["Against 9 binding energies of H, O and small molecules on Ru, Rh and Ir, derived from measurements, the mean absolute error was 0.33 eV (29% of the mean size) in rev-vdW-DF2, 0.49 (43%) in r²SCAN+rVV10, 0.33 (29%) in optB88-vdW and 0.29 (25%) in RPBE. In rev-vdW-DF2, all of them were too strong. RPBE's error is mostly that of NH₃ and two alkanes, which it binds too weakly or not at all. In rev-vdW-DF2, 7 differences between them of over 0.2 eV (0.61 on average) were 25% off, and 100% had the right sign. So rev-vdW-DF2 missed our pass mark (0.2 eV and 25%, with differences under 50% off and 85% right in sign). Trends between faces are barely tested. No measured case had a halogen, a precursor or a large ligand, or was on Mo or a compound.", "That check is of clean faces. Among spectators only two values were checked, water's binding among O on Ru and CO's barrier to burning among O on Rh (with 0.44 of a layer, against the measured 0.5), and the mean absolute error was 0.18 eV (20% of the mean size) in rev-vdW-DF2, 0.33 (37%) in r²SCAN+rVV10, 0.18 (21%) in optB88-vdW and 0.27 (30%) in RPBE. These are too few for a pass.", "A lower arrangement may exist. A fragment that is no step's reactant has seldom had such a start.", "Of 161 random states and tops on covered faces, a search twice as long from another seed found one lower by over 0.1 eV for 29 (18%), by 1.12 eV at most, and only a higher one for 25. It found one for 1 of the 2 that had none.", "In 14 random cases with no spin in the narrower cells, VASP's r²SCAN+rVV10 gave the saddles' heights over their two ends within 0.008 eV of this program's on average (1.0% of their mean size), and 0.04 eV at worst."], "search": "The learned potential PET-MAD relaxed 72 starts, and then 32 changes to the lowest. Some were set aside, as it broke up (25 starts); it bonded to a spectator (6 starts). Another learned potential relaxed the lowest again. DFT relaxed 4 of the proposed structures.", "reaction": "7 CH4(g) → CHCHCHC(CH)CHC* + 11.5 H2(g)", "its_energy_eV": {"covered": {"rev-vdW-DF2": 6.52, "r²SCAN+rVV10": 7.17, "optB88-vdW": 6.74, "RPBE": 9.5, "range": "2.98 eV, 40% of their mean size (0.65 eV without RPBE)", "signs": "agree"}, "clean": {"rev-vdW-DF2": 6.6, "r²SCAN+rVV10": 7.23, "optB88-vdW": 6.88, "RPBE": 9.37}}, "rise_from_the_clean_face_eV": {"rev-vdW-DF2": -0.08, "r²SCAN+rVV10": -0.07, "optB88-vdW": -0.13, "RPBE": 0.13, "range": "0.26 eV, 254% of their mean size (0.06 eV without RPBE)", "signs": "differ, but only by RPBE's"}, "in_rev-vdW-DF2": {"bonded": "C to 3 Rh (×2); C to 1 Rh (×4); C to 2 Rh", "bonded_on_the_clean_face": "C to 3 Rh (×2); C to 1 Rh (×4); C to 2 Rh", "bonds_to_the_slab_Å": {"C1–Rh(s)": [1.96, 2.0, 2.02], "C2–Rh(s)": [2.28], "C4–Rh(s)": [2.19], "C5–Rh(s)": [2.03, 2.04], "C7–Rh(s)": [2.2], "C9–Rh(s)": [2.22], "C11–Rh(s)": [2.04, 2.11, 2.5]}, "own_bonds_Å": {"C1–C2": 1.42, "C2–C4": 1.49, "C4–C5": 1.48, "C4–C7": 1.43, "C7–C9": 1.46, "C9–C11": 1.43}, "bader_charge_e": -0.49, "bader_charges_e": {"C1": -0.32, "C2": -0.05, "C4": -0.05, "C5": -0.18, "C7": -0.06, "C9": -0.05, "C11": -0.24}, "work_function_eV": {"the_layer_alone": 6.57, "with_it": 5.6}, "wavenumbers_cm-1": "173 213 286 328 352 380 406 443 500 514 543 550 588 620 696 740 758 791 831 848 899 953 1067 1076 1103 1143 1168 1240 1304 1350 1390 2956 2961 3027 3056 3062", "to_the_nearest_spectators_Å": ["H10–O(l) 2.71", "H10–O(l) 2.97", "H3–O(l) 3.09"], "structure_Å": "C1 0.00 0.00 1.24; C2 -0.48 -1.06 2.06; H3 -1.28 -0.98 2.81; C4 0.43 -2.23 1.96; C5 1.81 -1.84 1.59; H6 2.44 -1.41 2.39; C7 0.06 -3.60 2.15; H8 -0.91 -3.84 2.61; C9 1.08 -4.65 2.14; H10 0.90 -5.51 2.80; C11 2.40 -4.44 1.63; H12 3.23 -4.87 2.20; Rh(s) -1.35 -0.77 -0.02; Rh(s) 1.42 -0.68 -0.02; Rh(s) -0.03 1.62 0.14; Rh(s) -0.09 -3.10 0.01; Rh(s) 2.70 -3.03 0.19; Rh(s) 1.34 -5.38 0.06; Rh(s) 4.02 -5.40 -0.01; O(l) -1.46 -6.83 2.59; O(l) 1.48 -8.41 2.66; O(l) -4.00 -2.43 2.59"}, "run_times": ["a search for a fragment's layers with the learned potential PET-MAD (104 atoms): 1,546 s on 16 vCPUs (AMD EPYC).", "anneals by molecular dynamics, and relaxations with a learned potential, and not DFT (72 atoms): 79 s on one shared H100.", "relaxations with a learned potential, and not DFT, 2 runs (72 to 84 atoms): 1 to 3 s each on one shared H100.", "rev-vdW-DF2 relaxation of a slab in our DFT code, 8 runs (72 to 84 atoms): 45 to 175 s each on 16 vCPUs (AMD EPYC, Intel Xeon).", "rev-vdW-DF2 single point on a slab in our DFT code, with a search for lower electronic states, 4 runs (72 to 84 atoms): 38 to 644 s each on 16 vCPUs (AMD EPYC, Intel Xeon).", "a search for a fragment's poses with the learned potential PET-MAD (76 atoms): 555 s on 16 vCPUs (AMD EPYC).", "a search for a fragment's poses among spectators with the learned potential PET-MAD (84 atoms): 361 s on 16 vCPUs (Intel Xeon).", "r²SCAN+rVV10 single point on a slab in our DFT code, with a search for lower electronic states, 2 runs (72 to 84 atoms): 321 to 355 s each on 16 vCPUs (Intel Xeon).", "optB88-vdW single point on a slab in our DFT code, with a search for lower electronic states, 2 runs (72 to 84 atoms): 73 to 183 s each on 16 vCPUs (Intel Xeon).", "RPBE single point on a slab in our DFT code, with a search for lower electronic states, 2 runs (72 to 84 atoms): 69 s each on 16 vCPUs (Intel Xeon).", "rev-vdW-DF2 force constants of an adsorbate by finite differences in our DFT code, 2 runs (84 atoms): 520 to 557 s each on 16 vCPUs (AMD EPYC)."]}